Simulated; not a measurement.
{"formula": "K3PrTm2Te6", "space_group": "C2/m", "property": "relaxed structure and formation energy", "method": {"name": "r²SCAN+rVV10", "program": "our DFT code"}, "notes": ["A learned potential took the relaxation's first steps, and DFT finished it. No distortion of lower symmetry was looked for, except any that an order of spins or orbitals brings, so the crystal may be unstable against one.", "The values with spin–orbit coupling rest on a further run, with no atom moved. All the others leave it out. In our tests on six compounds, our DFT code and VASP differed by 0.01 eV per atom on average in the coupling's effect on the formation energy.", "The hull is built from a list of measured and predicted phases of these elements, in the same method. Most of those were relaxed by a learned potential and then loosely by DFT, which in a few left the potential's cell as it was.", "A label such as K1 counts that element's sites, in the structure's order.", "The formation energy is relative to bcc K, double hcp Pr, hcp Tm (taken without spin, though weak 5d moments would lower that metal by about 25 meV per atom in r²SCAN with 4f frozen) and trigonal Te.", "Our list of phases has no other structure of this formula, so none was compared.", "Pr and Tm are calculated as trivalent, with their 4f electrons held in the core, so those moments and levels are left out. Their PAW files are pslibrary's, regenerated with an added f projector that was set by agreement with VASP.", "Holding 4f in the core leaves false steps in formation energy from one lanthanide to the next. The energy above the hull mostly cancels these steps. A frozen 4f shell overstates the lanthanides' contraction. In our r²SCAN tests against measured cells, insulators' volumes were typically 2% too large with Pr or Nd and 1 to 2% too small with Dy to Tm, against 0.5% too large with Y, La or Lu. Tm's empty 4f level may really lie below the conduction band, and narrow the gap.", "The gap in r²SCAN+rVV10 is typically 20 to 30% too narrow, by our tests.", "With spin–orbit coupling a gap in r²SCAN+rVV10 is usually too narrow, so it needn't be nearer the real one than the gap without.", "Its values with spin–orbit coupling are our DFT code's without it, plus the changes that VASP finds in r²SCAN, since our DFT code can't add it with our PAW files that hold 4f electrons in the core."], "values": {"formation_energy_eV_per_atom": -1.639, "energy_above_hull_meV_per_atom": 5, "band_gap_eV": 1.56, "gap_is_direct": false, "least_direct_gap_eV": 2.18, "density_g_per_cm3": 5.36, "volume_Å3_per_atom": 35.16, "magnetic_order_without_4f_moments": "none", "formation_energy_with_spin_orbit_eV_per_atom": -1.625, "band_gap_with_spin_orbit_eV": 1.26, "least_direct_gap_with_spin_orbit_eV": 2.04, "dimensions_of_bonding": 3, "is_polar": false, "nearest_neighbours_Å": {"Tm–Te": 3.06, "Pr–Te": 3.18, "K–Te": 3.42}, "neighbours": {"K1": "6 Te (2 at 3.42 and 4 at 3.51 Å) [KTe₆ octahedron, angles 79 to 101°]", "K2": "6 Te (2 at 3.44, 2 at 3.49 and 2 at 3.52 Å) [KTe₆ octahedron, angles 78 to 103°]", "Pr": "6 Te (2 at 3.18 and 4 at 3.19 Å) [PrTe₆ octahedron, angles 86 to 94°]", "Tm": "6 Te (2 at 3.06 and 4 at 3.07 Å) [TmTe₆ octahedron]", "Te1": "2 Tm at 3.07 Å, 1 Pr at 3.18 Å and 3 K (1 at 3.42 and 2 at 3.49 Å)", "Te2": "2 Tm at 3.06 and 3.07 Å, 1 Pr at 3.19 Å and 3 K (1 at 3.44, 1 at 3.51 and 1 at 3.52 Å)"}, "lowest_mixture_of_other_formulas": [{"formula": "KTmTe2", "space_group": "R-3m", "share_of_atoms": 0.667, "formation_energy_eV_per_atom": -1.629, "structure_is_by_analogy": true}, {"formula": "KPrTe2", "space_group": "R-3m", "share_of_atoms": 0.333, "formation_energy_eV_per_atom": -1.675, "structure_is_from": "the Materials Project"}], "energy_above_that_mixture_meV_per_atom": 5}, "structure": {"cell": {"a": 7.753, "b": 13.433, "c": 8.506, "beta": 107.73}, "sites": [["K", "2a", 0, 0, 0], ["K", "4g", 0, 0.3375, 0], ["Pr", "2d", 0, 0.5, 0.5], ["Tm", "4h", 0, 0.1673, 0.5], ["Te", "4i", 0.2244, 0, 0.711], ["Te", "8j", 0.2439, 0.3271, 0.7127]], "relaxed_in": "r²SCAN+rVV10", "before_relaxation": {"source": "a calculated one from the Alexandria database", "space_group": "C2/m", "cell": {"a": 7.826, "b": 13.556, "c": 8.654, "beta": 107.56}, "sites": [["K", "2a", 0, 0, 0], ["K", "4g", 0, 0.3369, 0], ["Pr", "2d", 0, 0.5, 0.5], ["Tm", "4h", 0, 0.1671, 0.5], ["Te", "4i", 0.2242, 0, 0.7085], ["Te", "8j", 0.2424, 0.3274, 0.7094]]}}, "notes_on_the_results": {"notes": ["Through its 6 Te, Pr shares edges with 6 Tm. Through its 6 Te, Tm shares edges with 3 Pr and 3 Tm. That count leaves out K.", "No moments survive from a start with parallel spins.", "The band gap is indirect, from Γ to the zone-boundary point k = (0.5, 0.5, −0.5). The least direct gap lies at a point near k = (0, 0.84, 0). Here k is in the reciprocal axes of the conventional cell.", "In VASP's r²SCAN, the gap with spin–orbit coupling is 1.29 eV, against 1.59 eV without it. Its band edges weren't searched for again with spin–orbit coupling, so its gap with that may be too wide."], "on_the_method": {"known_error": "On compounds with a large volume per atom in our tests, it missed measured formation enthalpies by 0.06 eV per atom and volumes by 1.7% on average. Its competing phases and elements may have used any of our builds. Put on one zero, their energies agreed within 0.13 meV per atom in nine of ten, but about one magnetic run in fifty ended in another state."}}, "run_times": {"relaxation_and_ground_state": ["The learned potential PET-OMat, first guess at the structure, which DFT may not use (12 atoms): 8 s on 4 vCPUs (AMD EPYC).", "Our DFT code, r²SCAN+rVV10 single point (12 atoms, 3×3×3 k-mesh, spin-polarised): 39 s on 4 vCPUs (Intel Xeon).", "Our DFT code, r²SCAN+rVV10 relaxation, 2 runs (12 atoms): 8 s (3×3×3 k-mesh, 5 steps) and 21 s (100 k-points, 2 steps) on 16 vCPUs.", "Our DFT code, r²SCAN+rVV10 single point with band energies, 2 runs (12 atoms, 3×3×3 k-mesh): 18 s (bands at 52 k-points) and 20 s (bands at 81 k-points) on 16 vCPUs (Intel Xeon).", "Our DFT code, r²SCAN+rVV10 single point with band energies (12 atoms, 3×3×3 k-mesh, bands at 16 k-points): 31 s on 4 vCPUs (Intel Xeon)."]}}